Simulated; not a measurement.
{"molecule": "AsH2Ph", "what": "How phenylarsine ionises, takes up an electron and breaks into ions, in the gas", "formula": "C6H7As", "ligands": {"Ph": "phenyl"}, "about": "Each species is calculated as one molecule in vacuum, in its lowest form found. Molecules are chosen to fill series, and some have never been made.", "series": ["The ions of MH2Ph, in the gas", "The ions of AsPhX2, in the gas", "The ions of AsH2X, in the gas", "Ions by the loss of H from MH2Ph, in the gas", "Ions by the loss of X from AsPhX2, in the gas", "Ions by the loss of H from AsH2X, in the gas", "Ions by the loss of Ph from MH2Ph, in the gas", "Ions by the loss of Ph from AsPhX2, in the gas", "Ions by the loss of X from AsH2X, in the gas"], "method": {"program": "PySCF 2.15.1, with density fitting. Our own code converges most of its orbitals, by direct minimisation, moves the atoms, and does some of its sums in a faster order.", "structures": "Relaxed in ωB97X-D3(BJ) and def2-TZVP (def2-SVP on C and H past 12 atoms), with core potentials beyond Kr, and with diffuse s and p functions for an anion. Differences of its forces gave the harmonic vibrations. Hirshfeld's charges and spins rest on spherical, spin-restricted Hartree–Fock atoms in their ground configurations, with fractional fillings.", "search": "A neutral's shapes, conformers and spins were searched with the learned potential OrbMol-v2, and then with DFT. Each ion was relaxed in its likely spins, first in def2-SVP, from the neutral's structure, from forms that the potential proposed and, with up to 8 atoms, from stretched and bent ones. It's the lowest form that any start reached, even if its bonds changed. Other isomers weren't searched for, and may lie lower.", "energies": "Differences of single points on those structures, with all electrons and scalar relativity (X2C), in x2c-TZVPPall with diffuse s, p and d functions (on H, x2c-TZVPall with a diffuse s). Each electronic state is the lowest found in ωB97X-D3(BJ), and the other methods start from it. Open shells are unrestricted, and so is a singlet where that was found to lower it. The main method is ωB97M-V, whose VV10 term is added after convergence, and B2GP-PLYP is a double hybrid. Each species has the spin that is lowest in ωB97M-V, unless all three other functionals put another lower. PBE0, and r²SCAN more so, tend to spread a hole or an extra electron too widely, which makes such ions too stable. An anion counts only if it holds its electron, in ωB97M-V and at its own structure, since the energy of one that doesn't depends on the basis.", "CCSD(T)": "On BHandHLYP's determinant of the same state, in x2c-QZVPPall with diffuse s to f functions (on H, x2c-TZVPPall with diffuse s and p). The empty orbitals are cut to the natural ones with fillings over about 10⁻⁴, and MP2 adds the rest. The valence is correlated, with the outer core of groups 1 to 12 and the filled d shell of groups 13 and 14. It isn't extrapolated to a complete basis.", "shared_terms": "Every method's value includes the same spin–orbit shift, from two-component X2C with Boettger's screening, in a split-valence basis, with 30% exact and 70% non-collinear Slater exchange, whose spin part is scaled where a transition metal's spin would otherwise change. In tests that scaling itself lowered a state by up to 0.14 eV (2% of an ionisation energy), and which states had it isn't recorded. The shift can also miss much of a degenerate level's lowering, which matters most in small radicals of heavy metals. Adiabatic values and thresholds are for 0 K, with the same unscaled zero-point energies. Vertical ones have none. An affinity is positive where the anion lies below the neutral.", "neutrals_whose_search_was_refined_in_PBE0-D3(BJ)_in_dft": ["AsH2Ph", "AsH2", "Ph"]}, "checks_against_measurements": ["On 58 measured vertical ionisation energies of main-group molecules (all closed-shell, and mostly halides, hydrides and organics), ωB97M-V is off by a mean of 0.14 eV (1.3%), which passes the limit of 3% that was set beforehand, as do its trends. It had no case like this one, so this counts as unchecked.", "On 34 measured adiabatic ionisation energies of main-group molecules (mostly small hydrides, halides and alkyls, and none of Ga, In, Sn or Zn), ωB97M-V is off by a mean of 0.16 eV (1.6%), which passes the limit of 3% that was set beforehand, as do its trends. It had no case like this one, so this counts as unchecked.", "On 16 measured thresholds of dissociative ionisation (of halomethanes, three hydrides and three carbonyls), ωB97M-V is off by a mean of 0.25 eV (2.1%), which passes the limit of 3% that was set beforehand, as do its trends. It had no case like this one, so this counts as unchecked.", "Vertical affinities and the other thresholds have no check of their own."], "check_of_the_search": "120 of these molecules, of up to 25 atoms, were drawn at random and calculated again from other starts, with twice the search. Of 63 main-group ones, 59 kept their ionisation energies and adiabatic affinity within 0.05 eV (about 0.5% of an ionisation energy), and in 1 a value changed by over 0.2 eV or only one search found the ion. Of 57 with a transition metal, 54 kept their ionisation energies and adiabatic affinity within 0.05 eV (about 0.5% of an ionisation energy), and in none a value changed by over 0.2 eV or only one search found the ion.", "check_in_a_second_code": "Psi4 1.11 repeated ωB97M-V's single points for 56 small molecules drawn at random, from its own first guess and with no search for the electronic state. Of 99 adiabatic ionisation energies and affinities, 88 agree within 0.02 eV (about 0.2% of an ionisation energy, or 1% of an affinity), and 9 differ by over 0.1 eV. In 8 of those Psi4's total energies are the higher, as they would be if it stopped in a higher state. The median difference is 0.3 meV. ", "ionisation": {"vertical_ionisation_energy": {"eV": {"ωB97M-V": 9.15, "PBE0-D3(BJ)": 9.07, "r²SCAN-D4": 8.96, "B2GP-PLYP-D3(BJ)": 9.23, "CCSD(T)": 9.32}, "agreement": "They agree on its sign, and span 0.36 eV (4% of ωB97M-V's).", "of_which_eV": {"spin–orbit": 0.0}}, "adiabatic_ionisation_energy": {"eV": {"ωB97M-V": 8.46, "PBE0-D3(BJ)": 8.3, "r²SCAN-D4": 8.25, "B2GP-PLYP-D3(BJ)": 8.41, "CCSD(T)": 8.51}, "agreement": "They agree on its sign, and span 0.26 eV (3% of ωB97M-V's).", "of_which_eV": {"zero-point": -0.01, "spin–orbit": 0.0}}, "the_ion's_relaxation_from_the_neutral's_structure_in_ωB97M-V_eV": -0.69, "the_orbital_that_is_emptied_in_ωB97M-V": {"percent_on": {"C 2p": 93, "H 1s": 4}, "rms_radius_Å": 1.9, "without_that_electron_it_is_a": "doublet"}}, "attachment": {"notes": ["At the neutral's structure, AsH2Ph⁻ isn't bound in these calculations, so no vertical affinity is given.", "No form of AsH2Ph⁻ was found that holds its electron and lies less than 1 eV above AsH2Ph, in ωB97X-D3(BJ) and without zero-point energy."]}, "breaking": {"a_threshold_is": "The least energy that an electron has to bring, for two parts at rest in their lowest forms. An ion can appear later than that, since no barrier or rate of breaking is calculated, and attachment happens only at the molecule's resonances, which aren't calculated either. A negative threshold means that the step gives out energy. To break a bond into neutrals or an ion pair, an electron usually has to excite the molecule first, which can take several eV more than the energy given. Only the breaks that are listed were calculated, and another, such as one within a ligand or the loss of H2 or HX, may need less.", "breaks": [{"parts": [{"species": "AsHPh", "name": "hydrido(phenyl)arsenic", "spins": {"AsHPh": "doublet", "AsHPh⁺": "singlet", "AsHPh⁻": "singlet"}, "in_ωB97M-V_eV": {"adiabatic ionisation energy": 7.6, "adiabatic electron affinity": 1.37}}, {"species": "H", "name": "hydrogen atom", "spins": {"H": "doublet", "H⁺": "singlet", "H⁻": "singlet"}, "in_ωB97M-V_eV": {"adiabatic ionisation energy": 13.45, "adiabatic electron affinity": 0.76}}], "thresholds": [{"bond dissociation energy at 0 K": "AsH2Ph → AsHPh + H", "eV": {"ωB97M-V": 2.94, "PBE0-D3(BJ)": 2.84, "r²SCAN-D4": 2.84, "B2GP-PLYP-D3(BJ)": 2.93, "CCSD(T)": 2.96}, "agreement": "They agree on its sign, and span 0.12 eV (4% of ωB97M-V's).", "of_which_eV": {"zero-point": -0.24, "spin–orbit": 0.0}}, {"dissociative ionisation": "e⁻ + AsH2Ph → AsHPh⁺ + H + 2 e⁻", "eV": {"ωB97M-V": 10.54, "PBE0-D3(BJ)": 10.45, "r²SCAN-D4": 10.5, "B2GP-PLYP-D3(BJ)": 10.39, "CCSD(T)": 10.58}, "agreement": "They agree on its sign, and span 0.19 eV (2% of ωB97M-V's).", "of_which_eV": {"zero-point": -0.21, "spin–orbit": 0.0}, "dissociation_energy_of_AsH2Ph⁺_into_these_in_ωB97M-V_eV": 2.08}, {"dissociative ionisation": "e⁻ + AsH2Ph → AsHPh + H⁺ + 2 e⁻", "eV": {"ωB97M-V": 16.39, "PBE0-D3(BJ)": 16.48, "r²SCAN-D4": 16.45, "B2GP-PLYP-D3(BJ)": 16.5, "CCSD(T)": 16.56}, "agreement": "They agree on its sign, and span 0.17 eV (1% of ωB97M-V's).", "of_which_eV": {"zero-point": -0.24, "spin–orbit": 0.0}, "dissociation_energy_of_AsH2Ph⁺_into_these_in_ωB97M-V_eV": 7.93}, {"dissociative attachment": "e⁻ + AsH2Ph → AsHPh⁻ + H", "eV": {"ωB97M-V": 1.57, "PBE0-D3(BJ)": 1.47, "r²SCAN-D4": 1.42, "B2GP-PLYP-D3(BJ)": 1.5, "CCSD(T)": 1.51}, "agreement": "They agree on its sign, and span 0.15 eV (10% of ωB97M-V's).", "of_which_eV": {"zero-point": -0.29, "spin–orbit": 0.0}}, {"dissociative attachment": "e⁻ + AsH2Ph → AsHPh + H⁻", "eV": {"ωB97M-V": 2.18, "PBE0-D3(BJ)": 2.26, "r²SCAN-D4": 2.16, "B2GP-PLYP-D3(BJ)": 2.42, "CCSD(T)": 2.24}, "agreement": "They agree on its sign, and span 0.26 eV (12% of ωB97M-V's).", "of_which_eV": {"zero-point": -0.24, "spin–orbit": 0.0}}, {"ion pair": "e⁻ + AsH2Ph → AsHPh⁺ + H⁻ + e⁻", "eV": {"ωB97M-V": 9.78, "PBE0-D3(BJ)": 9.87, "r²SCAN-D4": 9.82, "B2GP-PLYP-D3(BJ)": 9.88, "CCSD(T)": 9.86}, "agreement": "They agree on its sign, and span 0.10 eV (1% of ωB97M-V's).", "of_which_eV": {"zero-point": -0.21, "spin–orbit": 0.0}}]}, {"parts": [{"species": "AsH2", "name": "arsenic dihydride", "spins": {"AsH2": "doublet", "AsH2⁺": "singlet", "AsH2⁻": "singlet"}, "in_ωB97M-V_eV": {"adiabatic ionisation energy": 9.31, "adiabatic electron affinity": 1.19}}, {"species": "Ph", "name": "phenyl radical", "spins": {"Ph": "doublet", "Ph⁺": "singlet", "Ph⁻": "singlet"}, "in_ωB97M-V_eV": {"adiabatic ionisation energy": 8.08, "adiabatic electron affinity": 1.12}}], "thresholds": [{"bond dissociation energy at 0 K": "AsH2Ph → AsH2 + Ph", "eV": {"ωB97M-V": 3.11, "PBE0-D3(BJ)": 3.05, "r²SCAN-D4": 2.87, "B2GP-PLYP-D3(BJ)": 3.15, "CCSD(T)": 3.11}, "agreement": "They agree on its sign, and span 0.28 eV (9% of ωB97M-V's).", "of_which_eV": {"zero-point": -0.19, "spin–orbit": 0.0}}, {"dissociative ionisation": "e⁻ + AsH2Ph → AsH2⁺ + Ph + 2 e⁻", "eV": {"ωB97M-V": 12.41, "PBE0-D3(BJ)": 12.54, "r²SCAN-D4": 12.54, "B2GP-PLYP-D3(BJ)": 12.5, "CCSD(T)": 12.46}, "agreement": "They agree on its sign, and span 0.13 eV (1% of ωB97M-V's).", "of_which_eV": {"zero-point": -0.18, "spin–orbit": -0.01}, "dissociation_energy_of_AsH2Ph⁺_into_these_in_ωB97M-V_eV": 3.95}, {"dissociative ionisation": "e⁻ + AsH2Ph → AsH2 + Ph⁺ + 2 e⁻", "eV": {"ωB97M-V": 11.18, "PBE0-D3(BJ)": 11.3, "r²SCAN-D4": 11.11, "B2GP-PLYP-D3(BJ)": 11.31, "CCSD(T)": 11.34}, "agreement": "They agree on its sign, and span 0.23 eV (2% of ωB97M-V's).", "of_which_eV": {"zero-point": -0.25, "spin–orbit": 0.0}, "dissociation_energy_of_AsH2Ph⁺_into_these_in_ωB97M-V_eV": 2.72}, {"dissociative attachment": "e⁻ + AsH2Ph → AsH2⁻ + Ph", "eV": {"ωB97M-V": 1.92, "PBE0-D3(BJ)": 1.88, "r²SCAN-D4": 1.71, "B2GP-PLYP-D3(BJ)": 2.02, "CCSD(T)": 1.89}, "agreement": "They agree on its sign, and span 0.31 eV (16% of ωB97M-V's).", "of_which_eV": {"zero-point": -0.21, "spin–orbit": 0.0}}, {"dissociative attachment": "e⁻ + AsH2Ph → AsH2 + Ph⁻", "eV": {"ωB97M-V": 1.98, "PBE0-D3(BJ)": 2.13, "r²SCAN-D4": 2.02, "B2GP-PLYP-D3(BJ)": 2.09, "CCSD(T)": 1.99}, "agreement": "They agree on its sign, and span 0.15 eV (8% of ωB97M-V's).", "of_which_eV": {"zero-point": -0.25, "spin–orbit": 0.0}}, {"ion pair": "e⁻ + AsH2Ph → AsH2⁻ + Ph⁺ + e⁻", "eV": {"ωB97M-V": 10.0, "PBE0-D3(BJ)": 10.13, "r²SCAN-D4": 9.95, "B2GP-PLYP-D3(BJ)": 10.19, "CCSD(T)": 10.12}, "agreement": "They agree on its sign, and span 0.24 eV (2% of ωB97M-V's).", "of_which_eV": {"zero-point": -0.26, "spin–orbit": 0.0}}]}], "notes": ["In ωB97M-V the lowest dissociative ionisation here is e⁻ + AsH2Ph → AsHPh⁺ + H + 2 e⁻, at 10.54 eV. It's the lowest in the other methods too.", "In ωB97M-V the lowest dissociative attachment here is e⁻ + AsH2Ph → AsHPh⁻ + H, at 1.57 eV. It's the lowest in the other methods too."]}, "structures": [{"species": "AsH2Ph", "spin": "singlet", "in_ωB97X-D3(BJ)": {"parts": [{"part": "As", "count": 1, "Hirshfeld_charge_e": 0.11}, {"part": "H", "count": 2, "distances_Å": {"As–H": 1.52}, "Hirshfeld_charge_e": -0.02}, {"part": "Ph", "count": 1, "distances_Å": {"As–C": 1.95}, "Hirshfeld_charge_e": -0.06}], "angles_degrees": {"C–As–H": [96], "H–As–H": [92]}, "zero_point_energy_eV": 2.929, "atoms_Å": "As 0.000 0.000 0.000; H -0.507 0.786 -1.199; H -1.057 0.596 0.917; C -2.304 -1.670 -0.803; C -2.940 -2.881 -1.075; C -2.241 -4.085 -0.947; C -0.905 -4.073 -0.548; C -0.269 -2.857 -0.276; C -0.961 -1.648 -0.401; H -2.857 -0.732 -0.904; H -3.988 -2.887 -1.389; H -2.742 -5.034 -1.160; H -0.353 -5.011 -0.447; H 0.780 -2.853 0.037"}}, {"species": "AsH2Ph⁺", "spin": "doublet", "⟨S²⟩_in_ωB97M-V": 0.77, "starts_relaxed": {"by the learned potential": 22, "by DFT": 2}, "in_ωB97X-D3(BJ)": {"parts": [{"part": "As", "count": 1, "Hirshfeld_charge_e": 0.46, "Hirshfeld_spin": 0.56}, {"part": "H", "count": 2, "distances_Å": {"As–H": 1.499}, "Hirshfeld_charge_e": 0.07, "Hirshfeld_spin": 0.04}, {"part": "Ph", "count": 1, "distances_Å": {"As–C": 1.855}, "Hirshfeld_charge_e": 0.4, "Hirshfeld_spin": 0.35}], "angles_degrees": {"C–As–H": [109], "H–As–H": [108]}, "zero_point_energy_eV": 2.924, "atoms_Å": "As 0.000 0.000 0.000; H -0.230 -0.471 1.405; H 1.480 0.107 -0.213; C -0.225 2.573 -1.167; C -0.814 3.817 -1.329; C -1.966 4.146 -0.596; C -2.539 3.234 0.305; C -1.966 1.984 0.480; C -0.780 1.667 -0.230; H 0.668 2.308 -1.741; H -0.385 4.538 -2.029; H -2.430 5.126 -0.736; H -3.438 3.506 0.864; H -2.413 1.266 1.173"}}], "run_times": ["ωB97X-D3(BJ) relaxations of a neutral species, with its vibrations, and its single points in four functionals and with spin–orbit coupling, and its ions at that structure, its Hartree–Fock orbitals and its dipole in small fields, in PySCF, 2 runs (13 to 14 atoms): 451 to 744 s each on 8 vCPUs (AMD EPYC).", "CCSD(T) in a quadruple-zeta basis, in PySCF, 9 runs (13 to 14 atoms): 162 to 1,735 s each on 16 vCPUs (AMD EPYC, Intel Xeon).", "search over the ions' shapes, conformers and spins, with the learned potential OrbMol-v2, 4 runs (3 to 14 atoms): 16 to 87 s each on 4 vCPUs (AMD EPYC).", "ωB97X-D3(BJ) relaxations of a cation, with its vibrations, and its single points in four functionals and with spin–orbit coupling, in PySCF, 2 runs (13 to 14 atoms): 395 to 566 s each on 8 vCPUs (AMD EPYC).", "ωB97X-D3(BJ) relaxations of an anion, in PySCF (14 atoms): 215 s on 8 vCPUs (AMD EPYC).", "search over shapes, conformers and spins, with the learned potential OrbMol-v2 (13 atoms): 29 s on 4 vCPUs (Intel Xeon).", "ωB97X-D3(BJ) relaxations of an anion, with its vibrations, and its single points in four functionals and with spin–orbit coupling, in PySCF (13 atoms): 424 s on 8 vCPUs (AMD EPYC).", "ωB97X-D3(BJ) relaxations of a neutral species, with its vibrations, and its single points in four functionals and with spin–orbit coupling, and its ions at that structure, its Hartree–Fock orbitals and its dipole in small fields, in PySCF, 3 runs (1 to 11 atoms): 6 to 1,164 s each on 4 vCPUs (AMD EPYC).", "CCSD(T) in a quadruple-zeta basis, in PySCF, 6 runs (1 to 3 atoms): 4 to 17 s each on 4 vCPUs (AMD EPYC, Intel Xeon).", "ωB97X-D3(BJ) relaxations of a cation, with its vibrations, and its single points in four functionals and with spin–orbit coupling, in PySCF, 3 runs (1 to 11 atoms): 4 to 620 s each on 4 vCPUs (AMD EPYC).", "ωB97X-D3(BJ) relaxations of an anion, with its vibrations, and its single points in four functionals and with spin–orbit coupling, in PySCF, 3 runs (1 to 11 atoms): 4 to 691 s each on 4 vCPUs (AMD EPYC, Intel Xeon).", "CCSD(T) in a quadruple-zeta basis, in PySCF, 6 runs (11 atoms): 66 to 572 s each on 8 vCPUs (AMD EPYC)."]}